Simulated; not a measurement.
{"property": "formation energy and charge levels of a defect in a 2D semiconductor or insulator", "host": "monolayer MoTe₂ (2H)", "formula": "MoTe2", "defect": "Al on a site of Te", "symbol": "Al_Te", "series": ["Atoms on a site of Te, in monolayer MoTe₂, with what is put in changing", "Monolayers with Al on the site of an anion, with the host changing"], "method": "Plane-wave PAW DFT in our DFT code, on a free-standing monolayer that repeats only in its plane, with no symmetry and no vibrations. r²SCAN+rVV10 made 77 rough relaxations in a cell of 36 sites at one k-point, from different sites, remade bonds, random moves and net spins, and from the lowest neutral shapes among 120 relaxations in the learned potential PET-MAD and in another. r²SCAN+rVV10 relaxed the lowest few at each charge in the main cell of 108 sites at Γ, and HSE06, which has no dispersion here, relaxed the lowest few of those, and each charge's shape at the next. r²SCAN+rVV10 also tried HSE06's lowest. rev-vdW-DF2 relaxed only r²SCAN+rVV10's lowest, or failing that HSE06's. Each of these three functionals has its own lattice, which is held. Forces were brought under 0.025 eV/Å. The charges from −2 to +2 were tried. The screened hybrid is a single point on HSE06's structure. It is r²SCAN with a share of exact exchange that follows the sheet's calculated screening, from 5% at short range to 100% at long range. Spin–orbit coupling is only in the values that name it, which are single points with any moment along the normal. Each listed charge's lowest state in the main cell was tested by our DFT code's search for lower electronic states. A charged cell is corrected to a lone defect by our own form of the dielectric-slab correction (after Komsa and others, Phys. Rev. X 4, 031044), with r²SCAN+rVV10's static polarisabilities and the far atoms' potentials.", "lab_check_and_known_error": "This kind missed its lab check for levels, sites and ionisation energies, and passed it for the type of doping. The levels were measured by tunnelling in Mo and W dichalcogenides on substrates, while these sheets are free, and are themselves uncertain by 0.1 to 0.35 eV. With spin–orbit shifts added, HSE06's one-electron levels missed 21 measured depths by 0.30 eV on average (14% of the gap, against a mark of 10%), mostly by being shallower, and ordered 87% of clearly different pairs rightly. Its charge transition levels missed 12 by 0.29 eV (15%), the screened hybrid's by 0.27 (14%), and both ordered only 55% rightly. HSE06 had the measured type of doping in 24 of 26 cases, and the site, shape or spin in 10 of 14, some of them measured on thicker crystals, and two hosts' ionisation energies missed by 3% on average. Before doubtful measurements were set aside those were 25 of 29, 10 of 15 and, for three hosts, 6%. No formation energy was checked against a measurement. In r²SCAN+rVV10, and mostly in Mo and W dichalcogenides, a cell about twice as large moved formation energies and levels by 0.02 eV on average (under 1% of the mean energy or gap), though a shallow carrier's can move by 0.2. In that functional VASP repeated 49 formation energies to 0.02 eV on average (0.7% of their mean size), and 99 levels to under 0.01 eV (0.3% of the gap). In 59 cases from across this kind, a search with three times the starts found an HSE06 state that was over 0.1 eV lower (4% of a typical gap) at 10 of 195 charges, by up to 0.85 eV, though at none in a Mo or W dichalcogenide.", "definitions": "A defect counts as named while its guests stay near their sites and no other atom leaves its own by most of a bond. Other defects of the same atoms, such as swaps, weren't searched in full. Charge transition levels are thermodynamic, between the lowest shapes and spins found at each charge, and include the weakly screened energy of charging a sheet in vacuum. Of the band gaps, only the screened hybrid's and G₀W₀'s have that energy too, so a level just beyond another method's edge (a negative depth) can be inside a free sheet's gap. The screened hybrid's depths can be a few tenths of an eV too large, as its gap is mostly wider than G₀W₀'s and lacks spin–orbit coupling. A substrate or a dielectric would narrow the gap, and make donors and acceptors shallower. A carrier spreads over the cell if its mean weight on the outer half of the atoms is over 60% of that on all. A charge that is only such a carrier isn't counted, and a method that doesn't hold a charge has no value for its levels. A defect that is positive at mid-gap acts as a donor, and one that is negative as an acceptor, while a neutral one may still be a deep trap. There two charges are given where a level lies within 0.1 eV, and a neutral defect's spread carrier counts as given up. The screening length is 2π times the in-plane polarisability. One-electron levels are Kohn–Sham eigenvalues above that method's valence band, aligned by the far atoms with no charge correction. They're among the ten bands on either side of the last filled one, less those that spread over the cell. Without spin or spin–orbit coupling each holds two electrons. HSE06's solid reservoirs have r²SCAN+rVV10's cells, which are scaled to its own minimum unless they hold layers, chains or molecules. In a limit that is rich in one of the host's elements, the monolayer sets the other's, and no further compound is considered. A method in which the monolayer is unstable against its elements has no such limits. Heights count from the bent sheet, and nearest atoms are in Å from the defect's middle, with z along the normal. Moments are Hirshfeld's. A small v is a vacancy.", "notes": ["Al_Te(+1) has another spin within 0.05 eV in HSE06, so its spin is undecided.", "At the charge +2, HSE06 didn't hold a further hole at the defect.", "In r²SCAN+rVV10 the level to the charge -2 lies well inside the conduction band, and isn't listed."], "host_values": {"lattice_constants_Å": {"HSE06": [3.512], "r²SCAN+rVV10": [3.54], "rev-vdW-DF2": [3.538]}, "bonds_in_HSE06_Å": {"Mo–Te": [2.7]}, "band_gap_eV": {"HSE06": 1.57, "screened hybrid": 1.9, "r²SCAN+rVV10": 1.17, "rev-vdW-DF2": 1.11, "r²SCAN+rVV10 with spin–orbit coupling": 1.04, "G₀W₀ from r²SCAN, on HSE06's structure": 1.67}, "valence_band_from_the_vacuum_eV": {"HSE06": -5.22, "screened hybrid": -5.4, "r²SCAN+rVV10": -5.08, "rev-vdW-DF2": -5.08, "r²SCAN+rVV10 with spin–orbit coupling": -4.95}, "static_screening_length_in_r²SCAN+rVV10_Å": 67.6, "carriers_trapped_by_the_perfect_sheet": {"about": "In the same cells and methods, the sheet with no defect was searched for a pair of holes or of electrons that traps itself, from joined atoms and broken bonds, and in HSE06 for a single carrier, from a few distortions. A positive depth means that they are lower trapped than in the band, and a negative one that the state is metastable. No barrier to trapping was calculated, and none of this was checked against a measurement.", "states": [{"carriers": "an electron", "structure_in_HSE06": "No bond is made or broken. The largest moment is 0.78 μB, on Mo.", "transition": "(0/-1)", "below_the_conduction_band_eV": {"HSE06": -0.06, "screened hybrid": 0.02}}, {"carriers": "two electrons", "structure_in_HSE06": "No bond is made or broken. The largest moment is 0.80 μB, on Mo.", "transition": "(0/-2)", "below_the_conduction_band_eV": {"HSE06": -0.33, "screened hybrid": -0.24}}]}, "formation_energy_eV_per_formula_unit": {"HSE06": -1.0, "r²SCAN+rVV10": -0.66, "rev-vdW-DF2": -0.53}}, "formation_energy_when_neutral_eV": {"from fcc Al and solid Te (P3_121)": {"HSE06": 2.24, "r²SCAN+rVV10": 2.33, "rev-vdW-DF2": 2.12}, "on the two limits": "They are lower bounds, since a guest's own compounds with the host's elements may form first, which can raise them by several eV.", "Mo-rich, with Al from fcc Al": {"HSE06": 1.74, "r²SCAN+rVV10": 2.0, "rev-vdW-DF2": 1.85}, "Te-rich, with Al from fcc Al": {"HSE06": 2.24, "r²SCAN+rVV10": 2.33, "rev-vdW-DF2": 2.12}}, "charge_with_the_Fermi_level_at_mid_gap": {"HSE06": "-1", "screened hybrid": "0 or -1", "r²SCAN+rVV10": "0 or -1", "rev-vdW-DF2": "0 or -1"}, "charges_stable_within_the_gap": {"HSE06": [0, -1], "screened hybrid": [1, 0, -1]}, "charge_transition_levels": [{"transition": "(+1/0)", "from_the_vacuum_eV": {"HSE06": -5.28, "screened hybrid": -5.23, "r²SCAN+rVV10": -5.27, "rev-vdW-DF2": -5.27, "r²SCAN+rVV10 with spin–orbit coupling": -5.25}, "above_the_valence_band_eV": {"HSE06": -0.06, "screened hybrid": 0.17, "r²SCAN+rVV10": -0.2, "rev-vdW-DF2": -0.19, "r²SCAN+rVV10 with spin–orbit coupling": -0.3}, "below_the_conduction_band_eV": {"HSE06": 1.63, "screened hybrid": 1.73, "r²SCAN+rVV10": 1.37, "rev-vdW-DF2": 1.3, "r²SCAN+rVV10 with spin–orbit coupling": 1.34}}, {"transition": "(0/-1)", "from_the_vacuum_eV": {"HSE06": -4.56, "screened hybrid": -4.52, "r²SCAN+rVV10": -4.56, "rev-vdW-DF2": -4.58, "r²SCAN+rVV10 with spin–orbit coupling": -4.54}, "above_the_valence_band_eV": {"HSE06": 0.65, "screened hybrid": 0.88, "r²SCAN+rVV10": 0.52, "rev-vdW-DF2": 0.5, "r²SCAN+rVV10 with spin–orbit coupling": 0.41}, "below_the_conduction_band_eV": {"HSE06": 0.92, "screened hybrid": 1.02, "r²SCAN+rVV10": 0.65, "rev-vdW-DF2": 0.61, "r²SCAN+rVV10 with spin–orbit coupling": 0.63}}], "agreement_of_the_methods": "HSE06, r²SCAN+rVV10 and rev-vdW-DF2 agree on the sign of the formation energy from the elements, and span 0.21 eV, or 9% of the largest. HSE06, screened hybrid, r²SCAN+rVV10 and rev-vdW-DF2 agree on its charge at mid-gap, though a level lies close to there. From the vacuum, the 4 functionals' (+1/0) levels span 0.05 eV, or 3% of HSE06's gap. From the vacuum, the 4 functionals' (0/-1) levels span 0.06 eV, or 4% of HSE06's gap.", "states": [{"charge": 1, "method": "HSE06", "net_spin_μB": 2, "structure": "One Al lies 0.37 Å inwards from a site of Te, with 3 Mo at 2.55 Å.", "largest_moments_μB": ["Mo 0.52", "Mo 0.52", "Mo 0.52", "Al 0.17", "Mo -0.07", "Mo -0.07", "Mo -0.06"], "Bader_charges_e": ["Al +1.08"], "one_electron_levels_in_the_gap_eV": {"HSE06": ["1.27: up, empty, 41% on Al, 35% on Mo, 24% on Te", "0.59 (×2): down, empty, 58% on Mo, 28% on Te, 14% on Al", "1.41: down, empty, 38% on Al, 37% on Mo, 25% on Te"], "r²SCAN+rVV10 with spin–orbit coupling": ["0.04: empty", "0.13: empty"]}, "charge_correction_eV": 0.66, "nearest_atoms": ["Al 0.00 0.00 1.38", "Mo 0.00 -2.08 -0.10", "Mo 1.80 1.05 -0.10", "Mo -1.80 1.05 -0.10", "Te 0.00 0.01 -1.82", "Te -1.74 3.01 1.77", "Te 3.47 0.01 1.77", "Te -3.47 0.00 1.77", "Te 1.73 3.02 1.77", "Te 1.74 -3.00 1.77", "Te -1.74 -3.00 1.77"], "next_states_found": [{"higher_by_eV": {"HSE06": 0.01}, "net_spin_μB": 0, "structure": "One Al lies 0.48 Å inwards and 0.22 Å sideways from a site of Te, with 3 Mo at 2.45 and 2.59 (×2) Å and 1 Te at 3.03 Å."}, {"higher_by_eV": {"HSE06": 0.08}, "net_spin_μB": 0, "structure": "One Al lies 0.40 Å inwards from a site of Te, with 3 Mo at 2.54 (×2) and 2.56 Å. Its moments are opposed (a broken-symmetry state), so this isn't a true gap between multiplets."}]}, {"charge": 0, "method": "HSE06", "net_spin_μB": 1, "structure": "One Al lies 0.56 Å inwards and 0.18 Å sideways from a site of Te, with 3 Mo at 2.49, 2.51 and 2.64 Å and 1 Te at 2.91 Å.", "largest_moments_μB": ["Mo 0.76", "Mo 0.14", "Al 0.07", "Mo -0.06", "Mo 0.06", "Mo -0.05"], "Bader_charges_e": ["Al +1.26"], "one_electron_levels_in_the_gap_eV": {"HSE06": ["0.78: down, empty, 62% on Mo, 25% on Te, 13% on Al"], "r²SCAN+rVV10 with spin–orbit coupling": ["0.30: empty"]}, "nearest_atoms": ["Al 0.00 0.00 1.19", "Mo 0.19 -2.13 -0.10", "Mo -1.74 1.27 -0.09", "Mo 1.98 1.19 -0.09", "Te 0.12 0.09 -1.72", "Te -1.58 -2.92 1.78", "Te -3.33 0.14 1.78", "Te 3.59 0.09 1.76", "Te 1.85 3.12 1.77", "Te -1.61 3.17 1.79", "Te 1.91 -2.94 1.79", "Mo -3.28 -1.87 -0.03"]}, {"charge": -1, "method": "HSE06", "net_spin_μB": 0, "structure": "One Al lies 0.63 Å inwards from a site of Te, with 3 Mo at 2.54 Å and 1 Te at 2.82 Å.", "Bader_charges_e": ["Al +1.43"], "one_electron_levels_in_the_gap_eV": {"HSE06": ["0.10 (×2): filled, 71% on Mo, 25% on Te"], "r²SCAN+rVV10 with spin–orbit coupling": ["0.11 (×2): filled"]}, "charge_correction_eV": 0.62, "nearest_atoms": ["Al 0.00 0.00 1.11", "Mo 1.93 1.11 -0.11", "Mo 0.00 -2.22 -0.11", "Mo -1.93 1.11 -0.11", "Te 0.00 0.00 -1.71", "Te -1.74 -3.01 1.77", "Te -3.48 0.00 1.77", "Te -1.74 3.01 1.77", "Te 1.74 -3.01 1.77", "Te 3.48 0.00 1.76", "Te 1.74 3.01 1.76", "Mo 3.46 -2.00 -0.05", "Mo 0.00 4.00 -0.05", "Mo -3.46 -2.00 -0.05"]}], "lowest_neutral_shapes_of_the_search": [{"method": "r²SCAN+rVV10, roughly, in the small cell", "above_the_lowest_eV": 0.0, "net_spin_μB": 1, "structure": "One Al lies 0.59 Å inwards and 0.18 Å sideways from a site of Te, with 3 Mo at 2.51 (×2) and 2.64 Å and 1 Te at 2.86 Å."}, {"method": "r²SCAN+rVV10, roughly, in the small cell", "above_the_lowest_eV": 1.78, "net_spin_μB": 1, "structure": "One Mo lies 0.07 Å from the sheet's middle plane, in a hollow, with 2 Mo at 2.63 Å and 6 Te at 2.69 (×2), 2.70 (×2), 2.87 and 2.91 Å. One Al lies 0.55 Å inwards and 0.10 Å sideways from a site of Te, with 2 Mo at 2.63 Å and 1 Te at 2.68 Å. A site of Mo is empty, and around it Te–Te is 3.58 (×2), 3.64 (×2), 3.69 and 3.90 Å, against 3.54 and 3.59 Å in the perfect sheet. Those two sites are 2.72 Å apart. Of the host's atoms, these have drawn together: Mo–Mo from 3.54 to 3.18 Å and Mo–Mo from 3.54 to 3.19 Å."}, {"method": "r²SCAN+rVV10, roughly, in the small cell", "above_the_lowest_eV": 1.91, "net_spin_μB": 1, "structure": "One Mo lies 0.09 Å from the sheet's middle plane, in a hollow, with 2 Mo at 2.62 Å, 6 Te at 2.70 (×4), 2.85 and 2.90 Å and 1 Al at 3.26 Å. One Al lies 0.68 Å inwards and 0.61 Å sideways from a site of Te, with 3 Te at 2.70, 2.97 and 3.07 Å and 3 Mo at 2.73, 2.84 and 3.26 Å. A site of Mo is empty, and around it Te–Te is 3.56 (×2), 3.65 (×3) and 3.92 Å, against 3.54 and 3.59 Å in the perfect sheet. Those two sites are 2.72 Å apart."}, {"method": "r²SCAN+rVV10, roughly, in the small cell", "above_the_lowest_eV": 2.32, "net_spin_μB": 1, "structure": "One Mo lies 0.21 Å from the sheet's middle plane, in a hollow, with 1 Al at 2.52 Å, 2 Mo at 2.61 and 2.64 Å and 6 Te at 2.69 (×2), 2.73, 2.84, 3.02 and 3.33 Å. One Al lies 0.48 Å inwards and 0.44 Å sideways from a site of Te, with 3 Mo at 2.48, 2.52 and 2.73 Å and 2 Te at 2.91 and 2.95 Å. A site of Mo is empty, and around it Te–Te is 3.52 (×2), 3.55, 3.68 and 3.76 (×2) Å, against 3.54 and 3.59 Å in the perfect sheet. Those two sites are 2.72 Å apart."}], "run_times": ["r²SCAN+rVV10 single point in our DFT code (36 atoms): 14 s on 4 vCPUs (AMD EPYC).", "r²SCAN+rVV10 rough relaxations of the search, up to eight in turn, in our DFT code, 15 runs (36 atoms): 158 to 2,063 s each on 4 vCPUs (AMD EPYC, Intel Xeon).", "relaxations with a learned potential, and not DFT (36 atoms): 9 s on one shared H100.", "relaxations with the learned potential PET-MAD, and not DFT (36 atoms): 61 s on 16 vCPUs (AMD EPYC).", "r²SCAN+rVV10 single point in our DFT code, 5 runs (108 atoms): 39 to 90 s each on 16 vCPUs (AMD EPYC).", "r²SCAN+rVV10 relaxation in our DFT code, 10 runs (108 atoms): 135 to 630 s each on 16 vCPUs (AMD EPYC, Intel Xeon).", "HSE06 single point in our DFT code (108 atoms): 14 s on one H100.", "HSE06 relaxation in our DFT code, 5 runs (108 atoms): 184 to 879 s each on 16 vCPUs (AMD EPYC, Intel Xeon).", "HSE06 relaxation in our DFT code, 5 runs (108 atoms): 13 to 31 s each on one H200.", "HSE06 search for a lower electronic state in our DFT code, 3 runs (108 atoms): 45 to 61 s each on one H200.", "HSE06 search for a lower electronic state in our DFT code (108 atoms): 78 s on one H100.", "r²SCAN+rVV10 search for a lower electronic state in our DFT code, 4 runs (108 atoms): 413 to 610 s each on 16 vCPUs (AMD EPYC, Intel Xeon).", "screened hybrid single point in our DFT code (108 atoms): 31 s on one H200.", "screened hybrid single point with a search for a lower electronic state in our DFT code, 3 runs (108 atoms): 47 to 135 s each on one H200.", "rev-vdW-DF2 single point in our DFT code (108 atoms): 26 s on 16 vCPUs (AMD EPYC).", "rev-vdW-DF2 relaxation with a search for a lower electronic state in our DFT code, 3 runs (108 atoms): 85 to 236 s each on 16 vCPUs (AMD EPYC, Intel Xeon).", "r²SCAN+rVV10 spin–orbit single point in our DFT code (108 atoms): 15 s on one H200.", "r²SCAN+rVV10 spin–orbit single point with a search for a lower electronic state in our DFT code, 3 runs (108 atoms): 21 to 109 s each on one H200."]}